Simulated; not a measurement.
{"formula": "EuH2", "space_group": "P6_3/mmc", "property": "optical response and colour of a metal", "method": {"name": "r²SCAN", "program": "dft", "known_error": "In our tests on 21 metals, its reflectance near 633 nm missed the measured one by 4 percentage points in the median, but by 19 to 28 in copper, TiN and AuAl₂, and in an earlier test by 38 in VN."}, "notes": ["The spectrum is that of independent particles, without local fields or spin–orbit coupling. The free electrons' damping isn't calculated, but taken as 0.1 eV. The transitions between bands are smeared by 0.1 eV, and their lifetimes, which would smooth peaks and dips, are left out.", "A reflectance is a flat surface's at normal incidence, and the colour is that of its mirror reflection in daylight. They and ε are means over polarisations. The film is free-standing and has that mean ε, and the sunlight is AM1.5G. The sphere is far smaller than the wavelength, and a value for a range is a mean over photon energy. The dip is the lowest clear local minimum from 390 to 750 nm, and its place is only rough.", "These are the figures of the magnetic order that is given, and can change much with that order. The plasma energy and colour can be far off if the moments are false. r²SCAN misplaces the f levels of Eu, so the transitions from or to them are unreliable.", "The remaining notes are on the crystal's structure and ground state.", "r²SCAN can make the volume of a compound of divalent Eu 5% too small.", "r²SCAN can choose the wrong magnetic order in a metal."], "caution": "Some of these results are doubtful; see the notes after them.", "values": {"unscreened_plasma_energy_of_free_electrons_eV": null, "polarisation_of_plasmon_and_onset": "none, as they are those of the mean ε", "lowest_plasmon_eV": null, "interband_onset_eV": 0.44, "reflectance_percent": {"450 nm": 11, "550 nm": 18, "633 nm": 22, "650 nm": 23}, "permittivity_at_633_nm": {"ε1": 1.8, "ε2": 4.1}, "dip_in_reflectance": {"wavelength_nm": 450, "reflectance_percent": 11}, "interband_ε2": {"0.5 eV": 2.2, "0.75 eV": 4.7, "1 eV": 6.7, "1.25 eV": 9.5, "1.5 eV": 8.6, "2 eV": 3.8, "3 eV": 1.0, "5 eV": 8.2}, "colour_CIELAB": {"L*": 49, "a*": 4, "b*": 15, "C*": 15}, "sunlight_absorbed_by_an_opaque_piece_percent": 75, "daylight_through_a_10_nm_film_percent": 73, "width_of_hyperbolic_range_eV": 0.0, "absorption_of_a_small_sphere_in_water_um2_per_um3": {"400 to 700 nm": 13, "700 to 1350 nm": 8.5}, "mean_interband_ε2_from_800_to_2500_nm": 6.8}, "structure": {"cell": {"a": 3.989, "c": 5.469}, "sites": [["Eu", "2c", "1/3", "2/3", 0.25], ["H", "2a", 0, 0, 0], ["H", "2d", "1/3", "2/3", 0.75]], "relaxed_in": "r²SCAN", "starting_structure": "a calculated one from the Open Quantum Materials Database"}, "ground_state": {"method": "r²SCAN", "program": "dft", "energy_above_hull_meV_per_atom": 35, "magnetic_order": "ferromagnetic"}, "notes_on_the_results": {"notes": ["In this method it is a semimetal, whose few free carriers depend on how the Fermi level is smeared. Their plasma energy comes out about 1.1 eV (1.2 across c and 0.8 along c), which is too rough to count as a value, and the plasmon gets none either.", "Up to 8 eV, the mean ε₂ of the transitions between bands has local peaks of 9.9 at 1.3 eV and 9.3 at 5.1 eV. It first reaches 1 at 0.44 eV.", "At 633 nm, by axis, ε is 2.5 + 3.3i across c and 0.59 + 5.5i along c. Depending on the polarisation, it reflects 17% across c and 30% along c, a contrast of 13 points.", "Between 0.5 and 5 eV, a small sphere of it in water absorbs with its most prominent peak at 1.88 eV, where its cross-section for each volume is 18 μm² per μm³ and ε is 0.54 + 6.7i for the polarisation that absorbs most. By 5 eV that cross-section has risen further, to 23. The sphere's plasmon needs ε₁ near −3.5 and a small ε₂.", "From 6.44 eV to 8 eV, the highest that is looked at, ε₁ is negative for one polarisation and positive for another, and that is the widest of several such stretches. But to count as hyperbolic it has to be larger in size than ε₂ in both, and no such range is 0.05 eV wide. Within that stretch it comes nearest at 7.99 eV, where ε is 0.93 + 2.7i across c and −0.85 + 2.6i along c.", "The remaining notes are on the crystal's structure and ground state.", "The crystal lies 35 meV per atom above another structure of this formula, a measured one (COD 1521434) in space group Pnma.", "r²SCAN puts europium's filled 4f states too high, which often closes a gap, and then makes its magnetic order unreliable. In that functional the crystal's electrons nearly fill whole bands, so the real one may well be a semiconductor."]}, "run_times": {"this_property": ["r²SCAN single point with independent-particle optics (6 atoms, 1,323 k-points, 77 bands, k·p interpolation between the k-points, spin-polarised): 73 s on 4 vCPUs (AMD EPYC)."]}}